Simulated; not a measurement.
{"formula": "Na5Y4Si4O16F", "space_group": "I-4", "property": "spin–orbit splittings at the band edges", "method": {"name": "r²SCAN with spin–orbit coupling", "program": "dft", "known_error": "In our tests on 11 semiconductors with no atom heavier than tellurium, r²SCAN's split-off energies were typically 5% under the measured ones (in Carrier and Wei, arXiv:cond-mat/0403409), while its gaps are usually too narrow, and its spin splittings have had only one test against measurement (Sakano et al., arXiv:1205.3005)."}, "notes": ["The bands, and so the gap, were made self-consistent with spin–orbit coupling, with no atom moved.", "Coordinates of k are in the reciprocal axes of the conventional cell.", "The remaining notes are on the crystal's structure and ground state.", "The gap in r²SCAN is typically 20 to 30% too narrow, by our tests."], "values": {"r²SCAN_gap_without_the_coupling_eV": 5.69, "r²SCAN_gap_with_the_coupling_eV": 5.69, "valence_top_at": "near k = (0, 0, 0.17)", "conduction_bottom_at": "Γ", "valence_spin_splitting_meV": 0, "conduction_spin_splitting_meV": 0, "conduction_spin_splitting_coefficient_α_eV_Å": "under 0.05"}, "structure": {"cell": {"a": 11.556, "c": 5.401}, "sites": [["Na", "2a", 0, 0, 0], ["Na", "8g", 0.0891, 0.3946, 0.489], ["Y", "8g", 0.1154, 0.8177, 0.476], ["Si", "8g", 0.1037, 0.2471, 0.9887], ["O", "8g", 0.0338, 0.2076, 0.741], ["O", "8g", 0.0486, 0.1853, 0.2316], ["O", "8g", 0.1093, 0.3873, 0.0183], ["O", "8g", 0.2036, 0.7638, 0.0667], ["F", "2b", 0, 0, 0.5]], "relaxed_in": "r²SCAN", "starting_structure": "a calculated one from the Materials Project"}, "ground_state": {"method": "r²SCAN", "program": "dft", "energy_above_hull_meV_per_atom": 3, "magnetic_order": "none"}, "notes_on_the_results": {"notes": ["Without the coupling, neither edge is a threefold level that lies clear of the other bands, so no split-off energy is given.", "Spins at the valence edge: the band's two branches lie within 1 meV of each other. The edge lies 0.194 Å⁻¹ from Γ, where time reversal makes them meet, and 40 meV higher than the band there. That is more than the splitting, so the edge has been moved by something else, and no linear coefficient describes it.", "Spins at the conduction edge: the band's two branches lie within 1 meV of each other. Near Γ they have no splitting that is linear in k, or one with a coefficient under 0.05 eV Å."]}, "run_times": {"this_property": ["r²SCAN+SOC single point with band energies (30 atoms, 24 k-points, with a search for the band edges over many further k-points): 67 s on 16 vCPUs (AMD EPYC)."]}}